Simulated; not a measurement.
{"reaction": "Pt(PF3)4 → Pt(PF3)3 + PF3", "what": "Loss of PF3 from tetrakis(trifluorophosphine)platinum as a neutral molecule, in the gas", "ligands": {"PF3": "trifluorophosphine"}, "about": "Each species is calculated as one uncharged molecule in vacuum, in its lowest form found, whatever its form in a real solid, liquid or vapour. Molecules are chosen to fill series, and some have never been made.", "series": ["Loss of PF3 from M(PF3)4 as a neutral molecule, in the gas", "Loss of L from PtL4 as a neutral molecule, in the gas", "Loss of PF3 from Pt(PF3)ₙ as a neutral molecule, in the gas"], "method": {"program": "The DFT code, in Gaussian basis sets, with all electrons and scalar relativity (X2C).", "structures": "Shapes, conformers and spins were searched with the learned potential OrbMol-v2. The lowest few of each spin were then relaxed in PBE0-D3(BJ), which also gave the harmonic vibrations. That used x2c-TZVPPall on C and H, and the energies' basis on other atoms.", "energies": "Single points on those structures, each with a search for lower electronic states, in x2c-TZVPPall (quadruple zeta from K on) with added diffuse functions, and with no counterpoise correction. Open shells are unrestricted, and so is a singlet where that lowers it. Each species has the spin that is lowest in ωB97M-V, which is the main method. ωB97M(2) is a double hybrid.", "CCSD(T)": "On restricted Hartree–Fock orbitals, in x2c-TZVPPall, plus MP2's change on going to x2c-QZVPPall with added diffuse functions. Hf to Hg instead have cc-pwCVTZ-PP and cc-pwCVQZ-PP, with core potentials. The valence is correlated, with any shells just under it, and the rest is frozen. It isn't extrapolated to a complete basis.", "thermal_terms": "An ideal gas at 1 bar, of rigid rotors with PBE0-D3(BJ)'s unscaled harmonic vibrations. The entropy of modes under about 100 cm⁻¹ is damped by Grimme's formula. Only one conformer counts, so entropies and free energies of floppy molecules are rough. All the methods share these terms, and the spin–orbit shift.", "charges_and_bond_orders": "Intrinsic charges and spin populations come from the DFT code's own form of intrinsic atomic orbitals, and bond orders are Wiberg–Mayer indices in similar orbitals.", "spin_orbit_coupling": "Its shift is that of self-consistent two-component PBE0, in a triple-zeta basis with spin–orbit core potentials on heavy atoms. A light degenerate radical has its first-order lowering instead, and a free F, Cl or Br atom has its hydride's shift plus that lowering (an atom's from the DFT code's built-in PBE atom)."}, "check_against_measurements": "This reaction counts as unchecked, as the check had too few cases like it. On 25 measured binding enthalpies of neutral ligands (mostly CO on transition metals, and amines and ethers on group 13), ωB97M-V is off by a mean of 13 kJ/mol (12%), and misses the marks that were set beforehand.", "check_of_the_search": "Of 139 random reactions that were searched again, with 2.5 times the effort and other random starts, 0 of 263 species and 2 of 32 saddles came out over 4 kJ/mol lower. The largest fall in a barrier was 41 kJ/mol (13%). The reaction enthalpies moved by a mean of 0.1 kJ/mol (0.04%). That leaves out 1 whose repeat hadn't ended.", "products_less_reactants": {"enthalpy_at_298_K_kJ_per_mol": {"ωB97M-V": 114.6, "PBE0-D3(BJ)": 123.2, "r²SCAN-D4": 128.3, "ωB97M(2)": 123.7, "CCSD(T)": 112.0}, "agreement": "The 5 values agree on its sign. They span 16 kJ/mol, or 14% of ωB97M-V's.", "its_parts_kJ_per_mol": {"ωB97M-V electronic energy": 120.4, "spin–orbit shift": 0.9, "PBE0-D3(BJ) zero-point energy": -6.7, "heating to 298 K": -0.1}, "PBE0-D3(BJ)_entropy_at_298_K_J_per_mol_K": 205, "ωB97M-V_Gibbs_energy_at_1_bar_kJ_per_mol": {"298 K": 53, "500 K": 10, "700 K": -33}, "D3(BJ)_dispersion's_part_of_PBE0's_value_kJ_per_mol": 22.0}, "the_broken_bond_in_PBE0-D3(BJ)": {"ligand": "PF3", "distances_Å": {"Pt–P": 2.226}, "bond_order": 0.57, "relaxed_force_constant_N_per_m": 206, "ligand's_intrinsic_charge_e": -0.05, "ligand's_Bader_charge_e": 0.12, "electronic_energy_to_part_the_unrelaxed_fragments_kJ_per_mol": 191, "their_relaxation_afterwards_kJ_per_mol": {"the rest": -61, "the ligand": -1}}, "ceilings_on_the_rate": {"method": "A rough ceiling, as no path was searched: the equilibrium constant, times the rate at which the two products would rejoin if every collision of hard spheres 5 Å across did so, and at most kT/h. A barrier to rejoining, a change of spin or the need to line up makes the real rate lower, perhaps by powers of ten. It's the forward rate alone, in the high-pressure limit, so a small molecule at a reactor's pressure can be far slower, and a surface far faster. The rates aren't checked against measurements, and an error of 10 kJ/mol changes one 8-fold at 300 °C. The methods share their entropies, whose error can be tenfold too, and isn't in the spread.", "200 °C": {"log10_of_the_rate_per_s": {"ωB97M-V": 7.9, "PBE0-D3(BJ)": 7.0, "r²SCAN-D4": 6.4, "ωB97M(2)": 6.9, "CCSD(T)": 8.2}, "spread_across_methods_in_powers_of_ten": 1.8, "in_ωB97M-V": {"set_by": "the products' parting", "ΔH_kJ_per_mol": 112, "log10_of_the_prefactor_of_exp(−ΔH/RT)_per_s": 20.3}}, "300 °C": {"log10_of_the_rate_per_s": {"ωB97M-V": 10.1, "PBE0-D3(BJ)": 9.4, "r²SCAN-D4": 8.9, "ωB97M(2)": 9.3, "CCSD(T)": 10.4}, "spread_across_methods_in_powers_of_ten": 1.5, "in_ωB97M-V": {"set_by": "the products' parting", "ΔH_kJ_per_mol": 111, "log10_of_the_prefactor_of_exp(−ΔH/RT)_per_s": 20.2}}, "400 °C": {"log10_of_the_rate_per_s": {"ωB97M-V": 11.7, "PBE0-D3(BJ)": 11.0, "r²SCAN-D4": 10.6, "ωB97M(2)": 11.0, "CCSD(T)": 11.9}, "spread_across_methods_in_powers_of_ten": 1.3, "in_ωB97M-V": {"set_by": "the products' parting", "ΔH_kJ_per_mol": 109, "log10_of_the_prefactor_of_exp(−ΔH/RT)_per_s": 20.2}}}, "species": [{"species": "Pt(PF3)4", "name": "tetrakis(trifluorophosphine)platinum", "formula": "F12P4Pt", "spin": "singlet", "starts_relaxed": {"by the learned potential": 16, "by DFT, until clearly higher": 2}, "in_PBE0-D3(BJ)": {"bonds_to_the_centre": [{"ligand": "PF3", "count": 4, "distances_Å": {"Pt–P": 2.226}, "bond_order": 0.57, "relaxed_force_constant_N_per_m": 206, "ligand's_intrinsic_charge_e": -0.05}], "angles_degrees": {"P–Pt–P": [109, 110]}, "centre's_charge_e": {"intrinsic": 0.2, "Bader": -0.49}, "dipole_moment_D": 0.0, "highest_filled_level_eV": -8.06, "orbital_gap_eV": 7.44, "zero_point_energy_kJ_per_mol": 111.4, "entropy_at_298_K_J_per_mol_K": 620, "strongest_harmonic_infrared_bands_[cm⁻¹,km/mol]": [[221, 20], [377, 88], [508, 454], [868, 1208], [911, 1806]], "atoms_Å": "Pt 0.000 0.000 0.000; F 0.500 -2.463 2.111; P 1.098 -1.726 0.876; F 2.540 -1.513 1.424; F 1.382 -2.975 -0.009; F -2.093 1.734 1.839; P -1.872 0.354 1.152; F -2.198 -0.555 2.373; F -3.244 0.247 0.425; F -0.085 -1.816 -2.731; P -0.507 -0.448 -2.121; F 0.044 0.476 -3.246; F -2.001 -0.463 -2.559; F 2.704 1.718 0.712; P 1.279 1.820 0.093; F 1.663 2.548 -1.228; F 0.780 3.060 0.890"}}, {"species": "Pt(PF3)3", "name": "tris(trifluorophosphine)platinum", "formula": "F9P3Pt", "spin": "singlet", "starts_relaxed": {"by the learned potential": 16, "by DFT, until clearly higher": 3}, "in_PBE0-D3(BJ)": {"bonds_to_the_centre": [{"ligand": "PF3", "count": 3, "distances_Å": {"Pt–P": 2.208}, "bond_order": 0.63, "relaxed_force_constant_N_per_m": 213, "ligand's_intrinsic_charge_e": 0.01}], "angles_degrees": {"P–Pt–P": [120]}, "centre's_charge_e": {"intrinsic": -0.03, "Bader": -0.33}, "dipole_moment_D": 0.0, "highest_filled_level_eV": -7.93, "orbital_gap_eV": 5.1, "zero_point_energy_kJ_per_mol": 82.2, "entropy_at_298_K_J_per_mol_K": 552, "strongest_harmonic_infrared_bands_[cm⁻¹,km/mol]": [[370, 42], [504, 400], [866, 1171], [894, 808], [907, 431]], "atoms_Å": "Pt 0.000 0.000 0.000; F -1.092 2.172 -2.241; P -0.633 0.700 -1.996; F -1.841 0.005 -2.691; F 0.411 0.607 -3.147; F -0.311 -2.795 1.659; P 0.285 -2.159 0.368; F -0.240 -3.235 -0.633; F 1.750 -2.669 0.487; F -0.674 2.624 1.828; P 0.334 1.452 1.630; F 1.660 2.265 1.588; F 0.397 1.003 3.123"}}, {"species": "PF3", "name": "phosphorus trifluoride", "formula": "F3P", "smiles": "FP(F)F", "spin": "singlet"}], "run_times": ["search over shapes, conformers and spins, with the learned potential OrbMol-v2, 3 runs (4 to 17 atoms): 13 to 71 s each on 4 vCPUs (AMD EPYC).", "PBE0-D3(BJ) relaxations and vibrations, in the DFT code (17 atoms): 777 s on 16 vCPUs (AMD EPYC).", "single points in four functionals, with PBE0's charges and bond orders, in the DFT code (17 atoms): 97 s on 16 vCPUs (AMD EPYC).", "PBE0-D3(BJ) relaxations and vibrations, in the DFT code (13 atoms): 821 s on 8 vCPUs (AMD EPYC).", "single points in four functionals, with PBE0's charges and bond orders, in the DFT code (13 atoms): 99 s on 8 vCPUs (AMD EPYC).", "PBE0-D3(BJ) relaxations and vibrations, in the DFT code (4 atoms): 23 s on 4 vCPUs (AMD EPYC).", "single points in four functionals, with PBE0's charges and bond orders, in the DFT code (4 atoms): 13 s on 4 vCPUs (AMD EPYC).", "PBE0 single points without and with spin–orbit coupling, in the DFT code, 2 runs (13 to 17 atoms): 14 to 18 s each on 8 vCPUs (AMD EPYC).", "CCSD(T) in a triple-zeta basis, and MP2 in a quadruple-zeta one, in the DFT code, 2 runs (13 to 17 atoms): 36 to 52 s each on one H200.", "PBE0 single points without and with spin–orbit coupling, in the DFT code (4 atoms): 4 s on 4 vCPUs (AMD EPYC).", "CCSD(T) in a triple-zeta basis, and MP2 in a quadruple-zeta one, in the DFT code (4 atoms): 8 s on 4 vCPUs (AMD EPYC).", "PBE0-D3(BJ) single points of the two unrelaxed fragments, in the DFT code (13 atoms): 39 s on 8 vCPUs (AMD EPYC)."]}